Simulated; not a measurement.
{"material": "amorphous SiO₂/largely crystalline HfO₂ with an oxide layer of Ti, at 10.9×10¹⁴ cations/cm²", "family": "thinner and thicker dipole layers between amorphous silica and largely crystalline hafnia", "design": {"dopant": "Ti", "codopant": null, "share": 50, "cations": 12}, "added_cations_1e14_per_cm2": {"Ti": 10.88}, "method": "Learned potentials made this structure. NEP89 quenched the two films, and PET-MAD relaxed them, and then, with every mass set to 25 u, melted the middle of the stack at 5000 K, held it at 3200 K for 4.5 ps, cooled it to 1400 K in 9 ps and then to 100 K, and relaxed it. r²SCAN in our DFT code at 500 eV (PAW, Γ point, dipole correction) then relaxed it for up to 12 steps, towards 0.12 eV/Å. Atoms tagged 0 stayed where the potentials put them, and those tagged 2 moved as one body. The undoped stacks' and crystalline oxides' values were calculated beforehand in our DFT code, with the same PAW files. A threshold shift is the vacuum step of a blank, which is the same stack with a layer of HfO₂, less this stack's. The blank's layer has as many cations as this one. What HSE06 adds to the blank is taken from a blank with eight. No cell was tested for whether bonds still join the silica to the hafnia.", "check_against_measurements": {"summary": "At these doses this method failed its check, on La, Al and Y. With 4 cations their shifts from the blank were 0.165 V off (root mean square), where predicting no shift gives 0.166, and with 12 they were 0.37 V off, against 0.29. From the stack with no layer, which wasn't the check's zero, they were 0.05 and 0.20 V off. At both doses the three came out in the measured order, and differences between them were 0.04 and 0.31 V off, against 0.26 and 0.47 for predicting none. The measured values were interpolated or scaled from other doses. The other elements, and the gap, thickness and energy, are unchecked.", "properties": {}}, "limits": "There is no silicon channel, gate metal or fixed charge, and the layer was put at the interface by hand. The potentials have no explicit long-range electrostatics. PET-MAD's energies favour large dipoles more than r²SCAN's do, so it probably exaggerates differences between layers. The slab's free faces can set its gap. The melt's height is fixed by an assumed volume for each oxide, which the added thickness mostly repeats.", "zero_of_the_shifts": "The blank only adds HfO₂ to HfO₂, which should shift nothing, yet its vacuum step lies 0.41 ± 0.05 V from that of the stack with no layer, for an unknown cause. So the zero of these shifts is unsure by about that much, and those from the blank were mostly more negative than the measured ones. This layer's mean shift is negative from the blank and positive from the stack with no layer, so the calculation doesn't show which way it moves a threshold.", "cells": 126, "threshold_shift_V": {"mean": -0.198, "standard_error": 0.073}, "added_thickness_angstrom": {"mean": 3.652, "standard_error": 0.021}, "slab_gap_r2SCAN_plus_HSE06_opening_eV": {"mean": 4.192, "standard_error": 0.033}, "energy_per_cation_from_crystalline_oxide_eV": {"mean": 0.143, "standard_error": 0.025}, "single_cells_shifts_V": [0.2, -0.11, 1.36, 1.86, -0.47, -0.42, -0.56, 0.18, 0.88, 0.41, 0.11, 0.2, -0.22, 0.6, 0.02, -0.16, -0.0, -0.23, -0.19, -0.08, -0.61, 0.8, -0.67, -0.99, -0.05, -0.24, 0.46, -0.24, 1.92, -0.81, 0.48, -1.11, -0.9, -0.32, 0.61, -0.88, -1.1, 0.85, -1.49, -0.36, -0.82, -0.03, -0.18, 0.11, -0.25, -0.08, 0.32, 0.61, 0.28, 0.16, -0.43, -0.19, -0.67, 0.04, -0.1, 1.18, 0.71, 0.07, 0.48, 0.21, 0.16, -1.19, -0.84, 0.02, -0.7, -0.6, 0.01, 0.3, 0.06, 0.2, 0.08, 0.03, -0.33, -1.45, -2.32, -0.41, -0.42, 0.08, 0.37, 0.17, 1.64, 0.28, -1.58, -2.25, 0.45, -0.11, 0.35, -1.25, -1.32, 0.31, -0.54, -1.83, -1.65, -1.15, -0.03, 0.37, -0.68, 0.32, 0.35, -0.75, -0.77, -2.79, -0.94, -0.18, 0.03, 0.78, -1.04, 0.56, -0.33, -1.49, -0.5, -0.33, -0.14, -0.31, 1.01, 0.86, -0.08, -0.46, 1.09, 0.18, 0.02, -1.1, 0.07, -2.86, -0.49, 0.0], "report": "Means over 126 cells, each ± its standard error. Learned potentials melted, quenched and relaxed them, and r²SCAN relaxed their middles further.\nLeft out: 2 because the gap was under 0.2 eV.\nThreshold shift from the blank: −0.20 ± 0.07 V. Single cells scatter by 0.82 V, with quartiles of −0.61, −0.09 and +0.26 V.\nThat is a dipole of −0.05 ± 0.02 D for each added cation, counted positive where the hafnia's side is positive.\nFrom the stack with no layer, the shift would be +0.21 ± 0.07 V. At this dose that zero came nearer the measurements, on the three elements that were compared.\nFormal ionic charges on the same atoms, with no electronic screening, would give −0.65 ± 0.36 V from the blank.\nIn 4 of the cells, HSE06 at fixed atoms moves the shift by −0.01 ± 0.03 V. That isn't included.\nMeasured with Ti alone, in other stacks: about +0.25 V for 1 nm of its oxide (Maeng et al., Applied Physics Letters 96, 082905, 2010).\nTi: effective coordination number 4.4, with Ti–O bonds of 1.87 Å. Of its oxygens, 30% also bind Si and 50% Hf. Its depths have a standard deviation of 2.1 Å.\nAgainst the stack with no layer, Si–O–Si bridges change by −2.2 ± 0.2 a cell, and oxygens on just one Si by +4.5 ± 0.4. Against the blank, whose HfO₂ itself opens about two bridges, they change by +0.2 ± 0.2 and −0.3 ± 0.4.\nThickness added to the stack with no layer: +3.65 ± 0.02 Å. The melt was held 3.54 Å taller, by an assumed 32.5 Å³ for each added cation with its oxygen, so this thickness mostly repeats an input.\nGap of the whole slab: 4.19 ± 0.03 eV, against 5.10 in the blank. It is r²SCAN's mean of 2.95 eV, plus the 1.24 eV that HSE06 adds in 4 of the cells.\nIn r²SCAN the highest filled state lies 95% on O, with 40% in the two unmelted outer layers. In r²SCAN the lowest empty state lies 76% on Ti, 21% on O, with 2% in the two unmelted outer layers. A state's shares are as our DFT code divides it among the atoms, and another division would give other shares.\nEnergy to take in a cation from TiO₂ (space group 136, relaxed in r²SCAN in VASP): +0.14 ± 0.02 eV. It includes what the fast quench leaves in the glass.\nThe blank's layer has as many cations as this one. What HSE06 adds to the blank is taken from a blank with eight. No cell was tested for whether bonds still join the silica to the hafnia.\nr²SCAN's root mean square force on the melted atoms was 0.17 eV/Å before it relaxed them. The largest force left in a cell has a median of 0.09 eV/Å, and is at most 1.65.", "run_times": ["melt and quench of 2 cells with the learned potential PET-MAD, 64 runs (180 atoms): 2,387 to 5,662 s each on 4 vCPUs (AMD EPYC, Intel Xeon).", "r²SCAN relaxation in our DFT code, 128 runs (180 atoms): 97 to 650 s each on 16 vCPUs (AMD EPYC, Intel Xeon).", "HSE06 single point in our DFT code, 4 runs (180 atoms): 464 to 600 s each on 16 vCPUs (AMD EPYC)."]}